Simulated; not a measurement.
{"formula": "PbSe3", "space_group": "P2_1/m", "property": "refractive index and optical absorption", "method": {"name": "r²SCAN with spin–orbit coupling, by independent particles, with the shift that would give HSE06's gap without the coupling, and without excitons, local fields or phonons", "program": "dft", "known_error": "In our tests it missed 15 measured gaps of compounds of Tl, Pb or Bi by 0.4 eV on average, mostly too low, and eight refractive indices were 4% too high."}, "notes": ["Each transition is smeared by 0.1 eV, which limits how well an onset is placed.", "Local fields would lower the index and the absorption most for light polarised perpendicular to its layers. In our tests on four layered semiconductors, that index less the one within the layers was 0.2 to 0.6 too high, so a large birefringence may be half the real one, and a small one many times too small or of the wrong sign.", "The remaining notes are on the crystal's structure and ground state.", "Without spin–orbit coupling, the gap in r²SCAN+rVV10 of a compound of Pb, Bi or Po can be far wider than the real one, as it is in PbTe and Bi₂Te₃."], "caution": "The crystal's structure or ground state is in some doubt; see the notes after the results.", "values": {"refractive_index_at_long_wavelengths": 4.32, "electronic_permittivity": 18.6, "refractive_index_at_589_nm": 4.09, "refractive_index_at_589_nm_by_polarisation": {"along b": 3.57, "at 27° from c": 3.58, "at 12° from a": 5.05}, "birefringence_at_long_wavelengths": 0.508, "birefringence_at_589_nm": 1.473, "abbe_number": null, "onset_of_direct_absorption_at_1_per_μm_eV": 0.56, "onset_above_band_gap_eV": 0.13, "onset_of_direct_absorption_at_10_per_μm_eV": 0.92, "direct_absorption_at_589_nm_per_μm": 37, "efficiency_of_an_ideal_solar_cell_0.5_μm_thick_by_direct_absorption_percent": 10.4}, "structure": {"cell": {"a": 6.066, "b": 4.195, "c": 9.632, "beta": 105.53}, "sites": [["Pb", "2e", 0.2191, 0.25, 0.4126], ["Se", "2e", 0.6929, 0.25, 0.3772], ["Se", "2e", 0.7371, 0.25, -0.0548], ["Se", "2e", 1.0277, 0.25, 0.8506]], "relaxed_in": "r²SCAN+rVV10", "starting_structure": "a calculated one from the Alexandria database"}, "ground_state": {"method": "r²SCAN+rVV10", "program": "dft", "energy_above_hull_meV_per_atom": 93, "magnetic_order": "none"}, "notes_on_the_results": {"notes": ["Every transition is moved up by 0.17 eV, which without the coupling would make the least direct gap 0.53 eV, as in HSE06. The coupling narrows r²SCAN's least direct gap by 0.08 eV, to 0.28 eV, which the shift makes 0.45 eV. It narrows r²SCAN's band gap by 0.06 eV, and the same change turns the 0.48 eV in HSE06 into 0.42 eV.", "Some polarisation reaches 1 per μm at 0.50 eV, and at 0.71 eV all of them do, a spread of 0.21 eV. The first polarisation lies at 49° from c and the last at 30° from c, 80° apart.", "Up to 7 eV, the mean ε₂, smoothed, has peaks of 14 at 1.6 eV and 19 at 2.5 eV.", "Light of 589 nm lies above the direct gap, so the index there is the real part of a complex one, which we haven't tested and which can change fast with the wavelength. The mean index doesn't rise from 656 nm to 486, where it is 3.71 and 3.40, so it has no Abbe number.", "Sunlight (AM1.5G) offers 66.8 mA/cm² above the band gap of 0.42 eV, of which a film 500 nm thick on a mirror, with no reflection at its front, absorbs 64.6. With only the radiative loss of a perfect absorber with that gap, a film's efficiency would be 10.4%.", "Without the coupling, by the same functional and shift, absorption would reach 1 per μm at 0.64 eV, which is 0.16 eV above its band gap of 0.48 eV; the spread between polarisations would be 0.25 eV; at 589 nm the absorption would be 31 per μm and the index 3.90; a film's efficiency would be 12.8%.", "The onsets share the error of HSE06's gap. In our tests on 27 semiconductors to which it gave under 1 eV, HSE06 missed the measured gap by 0.2 eV on average.", "The remaining notes are on the crystal's structure and ground state.", "The crystal's relaxation moved far from the starting structure."]}, "run_times": {"this_property": ["r²SCAN single point, 2 runs (8 atoms): 11 s (36 k-points) and 12 s (168 k-points) on 4 vCPUs.", "r²SCAN single point with band energies (8 atoms, 100 k-points, bands at 178 k-points): 11 s on 16 vCPUs (AMD EPYC).", "r²SCAN single point with band energies, 4 runs (8 atoms, 100 k-points): from 10 s (bands at 25 k-points) to 17 s (bands at 72 k-points) on 4 vCPUs (AMD EPYC), summing to 51 s.", "HSE06 single point with band energies (8 atoms, 72 k-points, bands at 8 k-points): 25 s on 16 vCPUs (AMD EPYC).", "r²SCAN+SOC single point with band energies (8 atoms, 72 k-points, with a search for the band edges over many further k-points): 13 s on 16 vCPUs (AMD EPYC).", "r²SCAN+SOC ground state and band symmetries (8 atoms, 96 k-points): 52 s on 16 vCPUs (AMD EPYC).", "r²SCAN+SOC single point with independent-particle optics (8 atoms, 216 k-points, 1,728-point k-mesh for the optics, 84 empty bands): 15 min on 32 vCPUs (AMD EPYC).", "r²SCAN single point with independent-particle optics (8 atoms, 216 k-points, 1,728-point k-mesh for the optics, 42 empty bands): 91 s on 16 vCPUs (AMD EPYC).", "r²SCAN single point with independent-particle optics (8 atoms, 140 k-points, 42 empty bands): 11 min on 4 vCPUs (AMD EPYC).", "Together these used 9.6 vCPU-hours."]}}